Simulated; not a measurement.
{"formula": "In4AsP3", "space_group": "Amm2", "property": "point defect", "of": {"defect": "Se on P's site", "site": ["P", "4d", 0, 0.2493, 0.6208]}, "method": {"name": "DD-RSH-CAM supercell at one k-point, with the atoms held where r²SCAN+rVV10 left them after a search in PBEsol, and corrected for its size", "program": "VASP 6.6.1, with our DFT code for the band gap and the permittivities, and pydefect 0.10.1 for the correction", "known_error": "Seventeen donors' levels were 0.19 eV from measured ones on average, but the six deeper than 0.1 eV were 0.4 off and the worst 1.7."}, "notes": ["Charges from +3 to −3 were calculated, in a supercell of 48 atoms whose images lie 11.1 Å apart. There, at one mean-value k-point, away from Γ, VASP relaxed 26 defect structures with PBEsol, and then, with r²SCAN+rVV10, the best at each charge that the defect held. A relaxation stops, often at its first step in the second functional, once it is predicted to gain under 4 meV more in the first or 8 meV in the second, and that gain is counted. One that runs out of steps may have up to 50 meV left. The size correction (after Kumagai and Oba) uses a static permittivity of 13.1 to 13.2 by axis. Of two sites it is on the one that is lowest at a charge of +1, by 0.03 eV in PBEsol. Its other charges were started only there, and on another site its levels may differ.", "Only the nearest neighbours are listed, so longer bonds may be left out.", "A shallow level's depth isn't the hybrid's own, since the model takes its mass and permittivity from the study in r²SCAN."], "caution": "Some of these results are doubtful; see the notes after them.", "values": {"host_band_gap_eV": 1.14, "stable_charges": [1, 0], "transition_levels": [{"charges": "+1/0", "above_valence_band_eV": 1.14, "below_conduction_band_eV": 0.0, "kind": "shallow donor"}]}, "structure": {"cell": {"a": 4.195, "b": 8.392, "c": 11.87}, "sites": [["In", "2a", 0, 0, 0], ["In", "2a", 0, 0, 0.4955], ["In", "4e", 0.5, 0.2456, 0.2438], ["As", "2b", 0.5, 0, 0.8704], ["P", "2b", 0.5, 0, 0.371], ["P", "4d", 0, 0.2493, 0.6208]], "relaxed_in": "r²SCAN+rVV10", "starting_structure": "a calculated one from the Materials Project"}, "ground_state": {"method": "r²SCAN+rVV10", "program": "our DFT code", "energy_above_hull_meV_per_atom": 4, "magnetic_order": "none"}, "notes_on_the_results": {"notes": ["VASP then ran DD-RSH-CAM on two of the defect's structures and on the perfect cell, with the atoms held. Those are the states that were stable in r²SCAN or might become so, and the hybrid hasn't tested any other charge. The valence-band top is the perfect cell's highest level, moved by r²SCAN's step from its k-point to the true top, and the gap of 1.1 eV is DD-RSH-CAM's by our DFT code. DD-RSH-CAM's share of exact exchange falls from 100% at short range to 10% at long range, which is the inverse of the crystal's electronic permittivity, and is half way between at 0.4 Å.", "As the Fermi level rises through the gap, the defect's charge goes from +1 to 0. (+1/0) is shallow: no deeper state of its electron was found, and a hydrogen-like model with a calculated band mass of 0.083 free-electron masses binds it by under 0.01 eV. No negative state was found to be stable in the gap.", "Counting from the valence-band top, the study from r²SCAN+rVV10's energies, in HSE06's gap of 1.1 eV, has (+1/0) shallow, under 0.01 eV from the conduction-band bottom by a hydrogen-like model.", "At a charge of +1, it has 4 In at 2.70 to 2.73 Å, where P had 4 In at 2.56 Å.", "In DD-RSH-CAM some of the charge is in a band at a charge of 0, so that state is left out.", "These further numbers aren't settled. A state at a charge of 0 isn't counted, since some of the charge is in a band. If it is counted, then by DD-RSH-CAM's own states, at +1 and 0, (+1/0) lies 0.80 eV inside the conduction band. The energy of so spread an electron depends on the cell. At its one k-point, the perfect crystal's lowest empty level lies 1.22 eV above the conduction-band bottom, and the electron gains up to 0.17 eV by exchange with itself.", "The remaining notes are on the crystal's structure and ground state.", "At its size, the gap in r²SCAN+rVV10 is typically 20 to 40% too narrow, by our tests, and can be under half the real one."]}, "run_times": {"this_property": ["Our DFT code, r²SCAN DFPT permittivity and Born charges with their ground state (8 atoms, 225 k-points, further k-points of its own for the field's response): 65 s on 16 vCPUs (AMD EPYC).", "Our DFT code, RPA@r²SCAN dielectric matrix at one q-point with its ground state (8 atoms, 2 k-points, 872 empty bands, 150 eV screening cutoff): 15 s on 16 vCPUs (AMD EPYC).", "Our DFT code, DD-RSH-CAM single point (8 atoms, 105 k-points): 93 s on 16 vCPUs (AMD EPYC).", "Our DFT code, DD-RSH-CAM's screened stand-in single point with band energies (8 atoms, 105 k-points, bands at 1 k-point): 2.0 min on 16 vCPUs (AMD EPYC).", "Our DFT code, r²SCAN single point, 2 runs (8 atoms): 9 s (54 k-points) and 14 s (225 k-points) on 4 vCPUs (AMD EPYC).", "Our DFT code, r²SCAN single point with band energies (8 atoms, 120 k-points, bands at 124 k-points): 11 s on 16 vCPUs (AMD EPYC).", "Our DFT code, r²SCAN single point with band energies, 2 runs (8 atoms, bands at 4 k-points): 7 s (96 k-points) and 10 s (120 k-points) on 4 vCPUs (AMD EPYC).", "Our DFT code, HSE06 single point with band energies (8 atoms, 105 k-points, bands at 1 k-point): 61 s on 16 vCPUs (AMD EPYC).", "Our DFT code, r²SCAN DFPT Γ-point phonons, permittivity and Born charges with their ground state (8 atoms, 225 k-points, further k-points of its own for the field's response): 78 s on 16 vCPUs (AMD EPYC).", "pydefect, finite-size charge corrections, 29 runs: 2 to 4 s each on 4 vCPUs (AMD EPYC), summing to 74 s.", "Its runs, timed or not, include those on the perfect crystal, and the semilocal search for the defect's structures."]}}